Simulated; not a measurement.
{"formula": "CaZn2Ge2", "space_group": "C2/m", "property": "Bader charges", "method": {"name": "r²SCAN, with Bader's analysis of the density", "program": "our DFT code", "known_error": "In our tests on over 100 crystals, our DFT code's and VASP's mean charges of an element differed by 0.01 e in the median, and by about 0.3 e at most, in perchlorates, where our DFT code's match a calculation with all the electrons."}, "notes": ["A Bader charge is not an oxidation state: in a salt it's usually smaller, and in an alloy it also counts how the atoms share the space.", "Our own script averages the atoms' charges, and gives any maximum of the density on a bond between two like atoms of a non-metal or metalloid to those atoms.", "Electrons between the atoms, as in an electride, count as an atom's unless the density has a maximum there."], "values": {"mean_charges_e": {"Ca": 1.42, "Zn": 0.11, "Ge": -0.82}, "mean_basin_volumes_Å3": {"Ca": 14.5, "Zn": 16.2, "Ge": 24.4}}, "structure": {"cell": {"a": 6.069, "b": 6.046, "c": 5.983, "beta": 119.44}, "sites": [["Ca", "2a", 0, 0, 0], ["Zn", "4h", 0, 0.2182, 0.5], ["Ge", "4i", 0.4175, 0, 0.7621]], "relaxed_in": "r²SCAN", "starting_structure": "a calculated one from the Alexandria database"}, "ground_state": {"method": "r²SCAN", "program": "our DFT code", "energy_above_hull_meV_per_atom": 13, "magnetic_order": "none"}, "run_times": {"this_property": ["Our DFT code, r²SCAN single point with Bader charges (5 atoms, 896 k-points): 21 s on 4 vCPUs (AMD EPYC)."]}}